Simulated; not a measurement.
{"formula": "SnMo6Se8", "space_group": "R-3", "property": "surface energy and work function", "of": {"face": "(1 1 -2 0)", "termination": "half a plane of Se, with half a plane of Se at 1.24 Å and Mo at 1.47 Å beneath it as cut"}, "method": {"name": "r²SCAN on a slab", "program": "dft", "known_error": "In our r²SCAN tests, work functions were 0.2 eV too low on average and up to 0.7 (37 faces of 16 crystals), and five elements' mean surface energies within 21% of measurement; compounds' are untested."}, "notes": ["The surface stress is rough: in our test on one face of a metal, it went from 0.8 to 1.9 N/m with the mesh and the thickness.", "The cut isn't flat, but goes round some atoms.", "The cut breaks 6.0 Mo–Se (2.76 Å) and 6.0 Sn–Se (3.22 Å) bonds per nm², for the two new faces together.", "The slab is bare and stoichiometric. A learned potential (PET-OMat) chose its cut and starting positions, from which r²SCAN relaxed it. A reconstruction may have been missed, and no other thickness was tried.", "The values leave out spin–orbit coupling."], "caution": "Some of these results are doubtful; see the notes after them.", "structure": {"cell": {"a": 9.626, "c": 11.942}, "sites": [["Sn", "3a", 0, 0, 0], ["Mo", "18f", 0.0144, 0.1664, 0.4074], ["Se", "6c", 0, 0, 0.2406], ["Se", "18f", 0.0031, 0.3725, 0.2512]], "relaxed_in": "r²SCAN", "starting_structure": "a calculated one from the Materials Project", "slab": {"atoms": 45, "thickness_A": 14.4, "surface_cell": {"a": 6.84, "b": 9.71, "gamma": 89.3}}}, "values": {"surface_energy_J_per_m2": 0.4, "work_function_eV": 5.26, "tensile_surface_stress_averaged_over_directions_N_per_m": 0.4, "outer_atoms_move_out_from_slab_middle_A": {"Se": 0.01}}, "ground_state": {"method": "r²SCAN", "program": "dft", "energy_above_hull_meV_per_atom": 28, "magnetic_order": "none"}, "notes_on_the_results": {"notes": ["The atoms of so soft a crystal can stay where the learned potential left them, with forces under the limit, so the outer atoms' moves are unsure.", "The remaining notes are on the crystal's structure and ground state.", "The ground state's Fermi level lies about 0.3 eV below a gap of about 0.9 eV, with 2 holes between them for every 15 atoms."]}, "run_times": {"this_property": ["The learned potential PET-OMat, first guess at the structure, which DFT may not use (15 atoms): 9 s on 4 vCPUs (Intel Xeon).", "The learned potential PET-OMat, screening and relaxations of candidate slabs, 3 runs (at most 112 atoms): from 86 s (1 face) to 5.1 min (15 faces) on 16 vCPUs (AMD EPYC), summing to 8.4 min.", "r²SCAN relaxation in a fixed cell, 4 runs (cell with vacuum): from 85 s (30 atoms, 36 k-points, 7 steps) to 2.4 min (60 atoms, 18 k-points, 7 steps) on 16 vCPUs (AMD EPYC), summing to 7.3 min.", "r²SCAN single point, 8 runs: from 56 s (15 atoms, 672 k-points) to 2.1 min (60 atoms, 32 k-points, cell with vacuum) on 16 vCPUs (AMD EPYC), summing to 11 min.", "Together these used 7.1 vCPU-hours.", "These runs were for 4 cuts of its faces together."]}}